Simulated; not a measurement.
{"film": "RuAl", "face": "RuAl(110)", "precursor": "RuCl4", "co_reactants": ["Al(CH3)3"], "about": "A calculated cycle of thermal atomic layer deposition (ALD), in growth on one face of the film itself, so it says nothing of nucleation on another material. Its values are calculated, and use a measurement only where they say so. The precursor and the process may never have been tried, and volatility wasn't calculated. * marks an adsorbed species, (g) a gas and (s) a solid. Formulas show which atoms are joined, and no multiple bonds.", "caveat": "In rev-vdW-DF2's tests of this slab with Cl, CO and an adatom, a finer k-mesh than the energies' moved an energy of adsorption by up to 0.007 eV (0.4%), a wider cell (where the site was the same) by 0.01 eV (0.6%), and more held layers by 0.05 eV (2.7%), where the percentages are of those energies' mean size. The clean slab has no moment in rev-vdW-DF2, but r²SCAN+rVV10 has a magnetic state that is 1 meV an atom lower, which isn't used.", "series": ["Thermal ALD on RuAl(110) with Al(CH3)3, in which the metal's precursor changes", "Thermal ALD on RuAl(110) from RuCl4, in which the co-reactant changes", "Thermal ALD from RuCl4 and Al(CH3)3, in which the film or its face changes"], "conditions": "RuCl4 at 10 Pa for 2 s, then Al(CH3)3 at 100 Pa for 10 s, each followed by 5 s in vacuum. Single RuCl4 units are in equilibrium with larger molecules, which are taken to land as such units with no barrier. Single Al(CH3)3 units are in equilibrium with larger molecules, which are taken to land as such units with no barrier.", "method": {"slab": "The slab was cut from the crystal at rev-vdW-DF2's lattice (a = 2.993 Å), and is 6.3 Å thick, with its lowest 50% of atoms held and Al and Ru outermost. In rev-vdW-DF2 its surface energy is 42% above that of the lowest face that was tried, (100), at chemical potentials midway between those of the film's equilibria with its two neighbouring solids.", "dft": "Plane-wave PAW DFT in our DFT code. Each adsorbed fragment and each step was calculated alone on a slab about 11 to 14 Å wide. Learned potentials proposed poses and paths, and rev-vdW-DF2 gave the structures and the adsorbates' harmonic vibrations. r²SCAN+rVV10, optB88-vdW and RPBE are single points on those. optB88-vdW is close kin to rev-vdW-DF2, so their agreement shows little. RPBE has no dispersion, and can leave a molecule unbound on those structures, which acts as a false barrier to its landing, so its kinetics means little for bulky precursors. r²SCAN+rVV10 would make this slab a magnet, so for states with a moment it ran without spin, and rev-vdW-DF2's change with spin was added. ", "network": "The steps were listed by rule: the loss of each ligand, the scissions of small fragments, chosen transfers of H and of ligands, and the ways to volatile products. A step outside that list may be faster. A metal complex or silane that any of our cycles doses is taken only in the pose in which it lands, even where a step makes it on the face. Some have a form that is lower by 0.2 to about 2 eV, so such a step can be far too slow. No step here joins C* to C2*, which can matter. The co-reactant by itself runs on all this cycle's steps, which depend on the precursor's ligands, so its own deposit, and whether growth counts as self-limited, can differ greatly between cycles on one face.", "rates": "Harmonic transition-state theory, on the adsorbates' own modes less a saddle's lowest, with those under 50 cm⁻¹ raised to that, and ideal gases with their full entropy. There's no tunnelling, and equivalent paths count once. Diffusion and a molecule's landing in its adsorbed state are assumed to have no barrier. An atom joins or leaves a solid, with no barrier, as a bare adatom. On a flat face a lone one usually lies well above the solid, so the last ligand may leave more easily at a real step or island. A metal atom can also do so with one of the face's O, as at a kink, and in a further run with one halogen. Either can give etching, which may or may not be real. Where DFT's layers of a compound film's own elements, or of Al or Zn, gather into islands, atoms also pass straight between those and the solids, which can speed etching as well as growth, though a step's values are a lone adatom's. Other atoms first have to leave theirs.", "simulation": "Our own mean-field rate equations, with 15 sites a nm² and nothing fitted to measurements, ran from the clean face for up to 100 cycles. Residues can go on building up for thousands, so even a growth that isn't marked as still changing may later fall, or stop. By-products never return, one with a metal, Si or B but no C or H leaves no faster than its vapour pressure in that functional allows (where it isn't also a reactant, and the calculated solids and 100 Pa of O2 can make it up; RPBE's is often many powers of ten above the others', and can give false etching), and the face keeps its structure. In a cycle, residues stay on top and block the face, and a solid that their chemical potentials favour is only noted. The precursor was also run by itself, on the steps that all its cycles on this face share, and once more with its metal's carbides, nitrides, oxides and phosphides free to grow and one atomic layer of the film within reach. Any carbon of its own can also become graphite, with no barrier, in a third such run, and in no other. In those three its own O, and its N except on a nitride, are crowded as its other fragments are. No other solid has a surface of its own, so the model can miss the growth of an oxide that ends a real window. The cycles ended sooner only where they repeated exactly, or were very slow to integrate. Any others are marked as still changing if their deposit varied by over 5% plus 0.005 atoms a nm² in the last 30, unless they swing. A swing's mean can depend on the time steps. The metal and each calculated compound of the film's two elements can grow, with no barrier to nucleation or to mixing, though a bare metal atom reaches a compound only through its pure solid, and one atomic layer of the earlier film can react in each cycle, or in the whole of a reactant's run by itself. Many windows rest on that depth. Bare foreign adatoms that are under 1e-20 a site name no solid, unless the face also holds islands of them, or bare carbon chains. A gas whose solids weren't calculated is assumed to have another halide's vapour pressure: RuCl3 takes RuI3's. In rev-vdW-DF2 at 300 °C, 37 pairs of one metal's like chlorides, bromides and iodides, of which at least one was under 100 Pa, differed by a mean 0.8 powers of ten (6% of the free energy of vaporisation), and Mo's and Rh's fluorides by up to 4.", "crowding": "A fragment's binding weakens as in DFT's layers of it, or of one with the same two or more atoms other than H, and steeply beyond the densest, which a small cell can make too sharp for a large ligand. Any other, and NH3, is raised by the layer's spreading pressure times its van der Waals footprint, and if it's volatile by at most its binding. Any attraction in DFT's layers is left out, unless single atoms gather into islands. A gas with a calculated vapour pressure counts as volatile above 1e-4 Pa, a sharp switch that can itself start or stop the growth. Only this cycle's own layers lend their curves, so another cycle on this face may crowd the same fragment differently. A molecule that may lie on top of the layer takes almost no room, so one that evaporates slowly can pile up past a layer. A metal complex's saddle is raised as its reactants are, and any other by the mean of its two sides. There are no hydrogen bonds between unlike species, so NH3 and H2O are hindered too much. In 5678 of our rev-vdW-DF2 calculations of a fragment or a saddle in a layer of another, made after this rule was chosen, the mean rise was 0.52 eV, and 0.80 eV by this rule, whose mean error was 0.50 eV (77% of the rises' mean size). 40% of those layers were of O, CO, Cl or F, and 75% on pure metals. A full layer can jam, since a step's products need their whole size in it, which can give a false lack of growth. Growth can be very sensitive to those sizes: making one residue 7% smaller cut one cycle's a hundredfold, and giving fragments that differ only in H their own sizes, in place of one, moved some onsets by over 200 K, in several functionals alike. The model also assumes that H crowds only H, that bare metal atoms crowd only each other, that a co-reactant's own O, N, halogen, Si, B, Al or Zn species crowd only each other (but for O beside a halide or oxide precursor), and that all the rest crowd each other. In DFT's layers those groups do crowd each other. The assumption stands in for a real layer's defects and for reactions on top of it, so the groups' amounts can add up to more than a real face holds. One further run has a single group."}, "checks_against_measurements": ["This model missed our pass mark against published processes (70% of each outcome right, and temperatures within 50 K, better than guessing their median and 75% in order). So did an earlier version, whose cases guided its changes. It ran at its own doses, on flat faces, and is fitted to no case, but wasn't built blind to any. Growth counted, self-limited or not, at any temperature that the paper tried, unless one foreign solid stayed favoured. The figures are rev-vdW-DF2's. Its new cases are too few for a pass. Of 6 processes that grew the metal, it grew it in 3, but all of those are just old cases with one more dose. In 6 that grew an oxide or a nitride, it grew no metal, but nothing else either. For 7 precursors, its temperatures of decomposition were a mean 219 K from the published ones (42% of the absolute temperature; +162 K with its sign), or 120 K (23%; +40 K) if their carbon can become graphite, against 85 K for guessing their median. Many of the published ones are only upper bounds, and one is disputed. On the old cases, which are no test of the changes, it grew the metal in 19 of the 24 that did (RPBE in 4, and rev-vdW-DF2 in 2 if every adsorbate crowds every other), and wrongly in 3 of the 11 that didn't. It was off by 78 K (16%; +58 K) in 18 lowest reported temperatures of growth, against 47 K for guessing, and by 267 K (50%; +255 K) in 8 of decomposition, or 126 K (24%; +37 K) with graphite, against 86 K. Temperatures outside 50 to 650 °C count as those ends, and without graphite 9 of the 15 precursors didn't decompose below 650 °C. Most of the processes that grew the metal burn the ligands of Ru, Rh or Ir, and none confirms the model's growth from a chloride, or of a silicide or an aluminide.", "The model also missed our pass mark on published processes for Co, Cu, Ni, Pt, W and four nitrides, with no silicide or aluminide among them. They were listed beforehand, but the model was then changed after runs on closely related cycles, and a few weren't calculated. In rev-vdW-DF2 it grew the metal in 13 of 15 that did (7 if every adsorbate crowds every other, and 4 in RPBE), though two of those were only a Cu precursor's own decomposition. The count stayed at 13 until more of nitrogen's steps were added, which made it 14, but that came after these results had been seen, so the gain is no test. It grew the metal in just 2 of 12 more that had been set aside as poorer tests. It grew a conducting nitride in 2 of 10 that did, and only from 450 °C. Of 28 that gave an oxide, another nitride or nothing, it wrongly grew the conductor in 11 (4 with that crowding), and nothing in 14. With O₂ or O₃ as the only co-reactant, all 12 processes of Co, Cu, Ni and W really gave oxides, but it gave the metal in 7. It was off by a mean 122 K (23% of the absolute temperature; +89 K with its sign) in 11 lowest reported temperatures of growth, most of all on the nitrides, against 79 K for guessing their median. In 11 temperatures of decomposition, many only bounds and none on Cu or Ni, it was off by 264 K (51%; +264 K), or 135 K (26%; +84 K) with graphite, against 66 K. Those figures count as 650 °C the 2 that didn't grow below that, and the 7 that didn't decompose (1 with graphite).", "Against the tabulated enthalpies of 26 whole reactions of 12 precursors (halides, carbonyls and RuO₄), for each molecule of precursor, the mean absolute error was 1.57 eV (47% of the mean size) in rev-vdW-DF2, 1.59 (47%) in r²SCAN+rVV10, 1.94 (57%) in optB88-vdW and 1.76 (52%) in RPBE. Every one was too far uphill in every method, so the methods' spread doesn't show this error. VASP repeated three of them in all but RPBE, and was a further 0.05 to 0.36 eV uphill (2% to 13% of the error). In rev-vdW-DF2, 93 differences between them of over 0.3 eV (5.1 on average) were 15% off, and 95% had the right sign. So rev-vdW-DF2 missed our pass mark (0.5 eV and 15%). For 3 that burn two precursors' ligands, the mean absolute error was 5.53 eV (8.9% of the mean size) in rev-vdW-DF2, 4.46 (7.1%) in r²SCAN+rVV10, 5.67 (9.1%) in optB88-vdW and 4.88 (7.8%) in RPBE. So rev-vdW-DF2 missed our pass mark (the same).", "Against 15 barriers of small molecules on Ru, Rh, Ir and NiAl, derived from measurements (three are those of functionals that match molecular beams, one of them RPBE), the mean absolute error was 0.41 eV (46% of the mean size) in rev-vdW-DF2, 0.50 (55%) in r²SCAN+rVV10, 0.35 (39%) in optB88-vdW and 0.16 (18%) in RPBE. On average rev-vdW-DF2 put the 7 from the gas 0.56 eV (77%) too low, the 5 splittings on the surface 0.29 eV (31%) too low and the 3 recombinations 0.28 eV (22%) too high. In rev-vdW-DF2, 29 differences between them of over 0.2 eV (0.87 on average) were 58% off, and 86% had the right sign. So rev-vdW-DF2 missed our pass mark (0.2 eV and 25%, with differences under 50% off and 85% right in sign). RPBE met it. Trends between faces are barely tested. No measured case had a halogen, a precursor or a large ligand, or was on Mo or a silicide.", "Against 9 binding energies of H, O and small molecules on Ru, Rh and Ir, derived from measurements, the mean absolute error was 0.33 eV (29% of the mean size) in rev-vdW-DF2, 0.49 (43%) in r²SCAN+rVV10, 0.33 (29%) in optB88-vdW and 0.29 (25%) in RPBE. In rev-vdW-DF2, all of them were too strong. RPBE's error is mostly that of NH₃ and two alkanes, which it binds too weakly or not at all. In rev-vdW-DF2, 7 differences between them of over 0.2 eV (0.61 on average) were 25% off, and 100% had the right sign. So rev-vdW-DF2 missed our pass mark (0.2 eV and 25%, with differences under 50% off and 85% right in sign). Trends between faces are barely tested. No measured case had a halogen, a precursor or a large ligand, or was on Mo or a compound."], "this_network": {"fragments": 38, "steps": {"with a saddle": 48, "with no saddle on their lowest proposed path": 4, "with an estimated top": 4, "dropped, since a fragment of theirs falls apart by itself": 1, "left out for want of a value": 2}, "layers": 11, "left_out": ["Al(CH3)3* + RuCl4* → Al(CH3)3Cl* + RuCl3*", "Al(CH3)3Cl* + RuCl3* → Al(CH3)2Cl* + Ru(CH3)Cl3*"]}, "how_steps_are_given": "Each functional's list is the reaction energy and the barrier (electronic, in eV), and log10 of the rate constant per second at 200, 300 and 400 °C. All are for the bare face, and count from reactants that lie apart, so crowding changes them. A rate is the constant times each reactant's coverage, and a landing's is for one site at its dose's pressure. The bonds and the prefactor are rev-vdW-DF2's, and the prefactor goes with the electronic barrier at 300 °C. The lists of fastest steps rank only scissions, chosen transfers and desorption, and not additions or most other reverse steps, which may be faster.", "cycle": {"simulation": "rev-vdW-DF2's at 200 °C", "outcome": "self-limited growth; a dose converts or removes nearly all of the main solid within reach, so the amounts may depend on that assumed depth", "its last cycle's balance for each Ru atom, to two figures, without traces but with side reactions, which an endless supply of gas can make huge": "0.92 RuCl4(g) + 3 Al(CH3)3(g) → 0.37 Ru2Al3(s) + 0.26 RuAl(s) + 0.33 Al(CH3)2Cl(g) + 0.18 Al(CH3)Cl2(g) + 1.1 AlCl3(g) + 0.66 C2H4(g) + 3.2 C2H2(g) + 6.8 H2(g) + 0.4 CH4(g)", "doubt": "For its gases to leave at 200 °C, the model's crowding has to weaken their binding: C2H2's by at least 1.4 eV. On a real face they may stay, or react in another way.", "route": "One closed route along that cycle's net flows, for one unit of Ru2Al3. Others run beside it, so its net reaction needn't be the balance.", "net": {"reaction": "2 RuCl4(g) + 17/3 Al(CH3)3(g) → Ru2Al3(s) + 8/3 AlCl3(g) + 17/2 C2H2(g) + 17 H2(g)", "electronic energy, and free energy at 200, 300 and 400 °C with each gas at 1 bar, in eV": {"rev-vdW-DF2": [11.69, -2.37, -4.62, -6.92], "r²SCAN+rVV10": [13.56, -0.5, -2.76, -5.05], "optB88-vdW": [11.86, -2.21, -4.46, -6.75], "RPBE": [12.1, -1.96, -4.22, -6.51]}, "agreement": "The functionals agree on the sign at 300 °C, where they differ by up to 1.86 eV, or 46% of its mean size.", "by_other_methods": {"about": "Enthalpy at 298 K, partly from measurement. The gases and the solid's free atoms are in each method, in Gaussians, with rev-vdW-DF2's vibrations. The atoms condense by their elements' measured enthalpies of sublimation (CRC Handbook, 2000), and a compound forms from its elements in rev-vdW-DF2. It has no spin–orbit coupling, whose lowering of a heavy atom would put deposition further downhill. No rate or simulation uses it. Against the tabulated enthalpies of 12 reductions of gaseous halides and oxides by H₂, the mean absolute error was 0.46 eV (20% of the mean size) in ωB97M-V, 0.55 (23%) in ωB97M(2) and 0.35 (15%) in CCSD(T). So ωB97M-V missed our pass mark (0.5 eV and 15%). On the 26 reactions by which the slabs' methods were checked, the mean absolute error was 0.72 eV (21% of the mean size) in ωB97M-V, 0.85 (25%) in ωB97M(2) and 0.32 (9.4%) in CCSD(T). On the 3 that burn ligands, the mean absolute error was 1.68 eV (2.7% of the mean size) in ωB97M-V, 1.68 (2.7%) in ωB97M(2) and 0.32 (2.1%) in CCSD(T) (on the 1 that gave a value). No scored case had Rh or Ir.", "enthalpy_at_25_°C_eV": {"CCSD(T)": 6.09, "ωB97M-V": 7.77, "ωB97M(2)": 7.95}}}, "doses": [{"dose": "RuCl4", "sum": "8/9 Ru2Al3(s) + 2 RuCl4(g) → 34/9 Ru(s) + 8/3 AlCl3(g)", "steps": [{"step": "RuCl4(g) → RuCl4*", "times": "2", "rev-vdW-DF2": [-5.91, 0.0, 3.7, 3.7, 3.6], "r²SCAN+rVV10": [-6.32, 0.0, 3.3, 3.7, 3.6], "optB88-vdW": [-5.86, 0.0, 3.7, 3.7, 3.6], "RPBE": [-4.04, 0.0, 3.7, 3.7, 3.6]}, {"step": "1/3 Ru2Al3(s) → 2/3 Ru(s) + Al*", "times": "8/3", "reaction_energy_eV": {"rev-vdW-DF2": 0.24, "r²SCAN+rVV10": 0.4, "optB88-vdW": 0.22, "RPBE": 0.49}}, {"step": "RuCl4* + Al* → RuCl3* + AlCl*", "times": "2", "rev-vdW-DF2": [-0.03, 0.63, 7.2, 8.3, 9.1], "r²SCAN+rVV10": [-0.06, 0.66, 6.9, 8.1, 8.9], "optB88-vdW": [0.0, 0.68, 6.7, 7.9, 8.8], "RPBE": [-0.3, 0.8, 5.3, 6.8, 7.8], "bonds_at_the_saddle": "Ru–Cl 2.66 Å, Cl–Al 2.54 Å", "log10_prefactor": 13.8}, {"step": "RuCl3* → RuCl2* + Cl*", "times": "2", "rev-vdW-DF2": [-0.45, 0.12, 11.4, 11.6, 11.7], "r²SCAN+rVV10": [-0.44, 0.17, 10.9, 11.2, 11.4], "optB88-vdW": [-0.47, 0.1, 11.6, 11.8, 11.9], "RPBE": [-0.59, 0.05, 12.2, 12.3, 12.3], "bonds_at_the_saddle": "Ru–Cl 3.06 Å", "log10_prefactor": 12.7}, {"step": "RuCl2* → RuCl* + Cl*", "times": "2", "rev-vdW-DF2": [-0.27, 0.41, 8.0, 8.8, 9.3], "r²SCAN+rVV10": [-0.23, 0.38, 8.4, 9.1, 9.6], "optB88-vdW": [-0.25, 0.41, 8.1, 8.8, 9.4], "RPBE": [-0.36, 0.39, 8.3, 9.0, 9.5], "bonds_at_the_saddle": "Ru–Cl 3.33 Å", "log10_prefactor": 12.4}, {"step": "RuCl* → Ru* + Cl*", "times": "2", "rev-vdW-DF2": [0.26, 0.54, 6.6, 7.6, 8.3], "r²SCAN+rVV10": [0.22, 0.55, 6.5, 7.6, 8.3], "optB88-vdW": [0.29, 0.55, 6.6, 7.6, 8.3], "RPBE": [0.52, 0.76, 4.3, 5.7, 6.7], "bonds_at_the_saddle": "Ru–Cl 2.88 Å", "log10_prefactor": 12.4}, {"step": "Al* + Cl* → AlCl*", "times": "2/3", "rev-vdW-DF2": [-0.32, 0.32, 9.6, 10.2, 10.6], "r²SCAN+rVV10": [-0.36, 0.41, 8.7, 9.4, 10.0], "optB88-vdW": [-0.38, 0.27, 10.1, 10.6, 11.0], "RPBE": [-0.73, 0.2, 10.9, 11.2, 11.5], "bonds_at_the_saddle": "Al–Cl 2.44 Å", "log10_prefactor": 13.0}, {"step": "AlCl* + Cl* → AlCl2*", "times": "8/3", "rev-vdW-DF2": [0.18, 0.29, 9.5, 10.1, 10.5], "r²SCAN+rVV10": [0.18, 0.31, 9.4, 9.9, 10.3], "optB88-vdW": [0.12, 0.26, 9.9, 10.4, 10.7], "RPBE": [0.07, 0.24, 10.1, 10.6, 10.9], "bonds_at_the_saddle": "Al–Cl 2.61 Å", "log10_prefactor": 12.6}, {"step": "AlCl2* + Cl* → AlCl3*, with no saddle by assumption", "times": "8/3", "note": "Many starts of AlCl3* fell apart as they relaxed on the learned potential PET-MAD, so the simulation lets it split and rejoin with no saddle, beside any path that has one. DFT didn't test that.", "reaction_energy_eV": {"rev-vdW-DF2": 0.0, "r²SCAN+rVV10": -0.04, "optB88-vdW": -0.06, "RPBE": -0.02}}, {"step": "AlCl3* → AlCl3(g)", "times": "8/3", "rev-vdW-DF2": [2.3, 2.3, -7.3, -3.2, -0.4], "r²SCAN+rVV10": [2.6, 2.6, -10.5, -5.9, -2.7], "optB88-vdW": [2.28, 2.28, -7.1, -3.1, -0.3], "RPBE": [1.22, 1.22, 4.2, 6.3, 7.7], "log10_prefactor": 17.0}, {"step": "Ru* → Ru(s)", "times": "2", "reaction_energy_eV": {"rev-vdW-DF2": -1.53, "r²SCAN+rVV10": -1.58, "optB88-vdW": -1.46, "RPBE": -1.42}}]}, {"dose": "Al(CH3)3", "sum": "34/9 Ru(s) + 17/3 Al(CH3)3(g) → 17/9 Ru2Al3(s) + 17/2 C2H2(g) + 17 H2(g)", "steps": [{"step": "Al(CH3)3(g) → Al(CH3)3*", "times": "17/3", "rev-vdW-DF2": [-1.85, 0.0, 5.0, 4.9, 4.9], "r²SCAN+rVV10": [-2.16, 0.0, 5.0, 4.9, 4.9], "optB88-vdW": [-1.77, 0.0, 5.0, 4.9, 4.9], "RPBE": [-0.73, 0.0, 5.0, 4.9, 4.8]}, {"step": "Al(CH3)3* → Al(CH3)2* + CH3*", "times": "17/3", "note": "In DFT further bonds parted beyond its top.", "rev-vdW-DF2": [-0.37, 0.09, 11.5, 11.6, 11.7], "r²SCAN+rVV10": [-0.41, 0.11, 11.2, 11.4, 11.5], "optB88-vdW": [-0.26, 0.11, 11.2, 11.4, 11.5], "RPBE": [-0.27, 0.11, 11.2, 11.4, 11.5], "bonds_at_the_saddle": "Al–C 2.38 Å", "log10_prefactor": 12.4}, {"step": "Al(CH3)2* → Al(CH3)* + CH3*", "times": "17/3", "note": "Its lowest proposed path had no saddle. Any further barrier is the height of a pose on that path over the lowest one.", "rev-vdW-DF2": [-0.22, 0.0, 12.2, 12.2, 12.2], "r²SCAN+rVV10": [-0.26, 0.0, 12.2, 12.2, 12.2], "optB88-vdW": [-0.15, 0.0, 12.2, 12.2, 12.2], "RPBE": [-0.13, 0.0, 12.2, 12.2, 12.2], "log10_prefactor": 12.2}, {"step": "Al(CH3)* → Al* + CH3*", "times": "17/3", "rev-vdW-DF2": [0.32, 0.88, 2.7, 4.2, 5.3], "r²SCAN+rVV10": [0.33, 0.97, 1.7, 3.4, 4.7], "optB88-vdW": [0.43, 0.94, 2.0, 3.7, 4.9], "RPBE": [0.76, 1.21, -0.9, 1.3, 2.9], "bonds_at_the_saddle": "Al–C 2.45 Å", "log10_prefactor": 12.0}, {"step": "CH3* → CH2* + H*", "times": "17", "rev-vdW-DF2": [-0.27, 0.3, 10.8, 11.2, 11.5], "r²SCAN+rVV10": [-0.37, 0.31, 10.6, 11.1, 11.4], "optB88-vdW": [-0.24, 0.33, 10.4, 10.9, 11.2], "RPBE": [-0.24, 0.32, 10.6, 11.1, 11.4], "bonds_at_the_saddle": "C–H 1.59 Å", "log10_prefactor": 13.8}, {"step": "CH2* → CH* + H*", "times": "17", "rev-vdW-DF2": [-0.67, 0.2, 11.9, 12.1, 12.3], "r²SCAN+rVV10": [-0.82, 0.18, 12.1, 12.3, 12.4], "optB88-vdW": [-0.6, 0.26, 11.2, 11.5, 11.8], "RPBE": [-0.61, 0.24, 11.5, 11.7, 12.0], "bonds_at_the_saddle": "C–H 1.40 Å", "log10_prefactor": 13.9}, {"step": "2/3 Ru(s) + Al* → 1/3 Ru2Al3(s)", "times": "17/3", "reaction_energy_eV": {"rev-vdW-DF2": -0.24, "r²SCAN+rVV10": -0.4, "optB88-vdW": -0.22, "RPBE": -0.49}}, {"step": "2 CH* → C2H2*", "times": "17/2", "rev-vdW-DF2": [0.08, 1.38, -2.6, 0.0, 1.8], "r²SCAN+rVV10": [0.22, 1.51, -4.0, -1.2, 0.8], "optB88-vdW": [0.03, 1.34, -2.1, 0.4, 2.2], "RPBE": [0.1, 1.41, -2.9, -0.3, 1.6], "bonds_at_the_saddle": "C–C 2.08 Å", "log10_prefactor": 12.1}, {"step": "C2H2* → C2H2(g)", "times": "17/2", "rev-vdW-DF2": [3.19, 3.19, -16.3, -10.5, -6.4], "r²SCAN+rVV10": [3.51, 3.51, -19.8, -13.3, -8.8], "optB88-vdW": [3.03, 3.03, -14.6, -9.1, -5.2], "RPBE": [2.44, 2.44, -8.3, -3.9, -0.8], "log10_prefactor": 17.6}, {"step": "2 H* → H2*, with no saddle by assumption", "times": "17", "note": "Many starts of H2* fell apart as they relaxed on the learned potential PET-MAD, so the simulation lets it split and rejoin with no saddle, beside any path that has one. DFT didn't test that.", "reaction_energy_eV": {"rev-vdW-DF2": 0.52, "r²SCAN+rVV10": 0.66, "optB88-vdW": 0.5, "RPBE": 0.49}}, {"step": "H2* → H2(g)", "times": "17", "rev-vdW-DF2": [0.78, 0.78, 6.4, 7.8, 8.7], "r²SCAN+rVV10": [0.94, 0.94, 4.7, 6.4, 7.5], "optB88-vdW": [0.69, 0.69, 7.4, 8.6, 9.4], "RPBE": [0.56, 0.56, 8.7, 9.7, 10.4], "log10_prefactor": 14.7}]}]}, "competing_reactions": {"fastest_steps_of_each_reactant_and_ligand": {"RuCl4*": [{"step": "RuCl4* → RuCl3* + Cl*", "rev-vdW-DF2": [0.3, 0.51, 7.7, 8.6, 9.2], "r²SCAN+rVV10": [0.3, 0.47, 8.0, 8.9, 9.5], "optB88-vdW": [0.38, 0.5, 7.7, 8.6, 9.3], "RPBE": [0.44, 0.5, 7.8, 8.7, 9.3], "bonds_at_the_saddle": "Ru–Cl 3.01 Å", "log10_prefactor": 13.0}, {"step": "RuCl4* + Al* → RuCl3* + AlCl*", "values": "as above"}, {"step": "RuCl4* + Al(CH3)2* → Al(CH3)2Cl* + RuCl3*", "rev-vdW-DF2": [0.39, 0.56, 6.6, 7.7, 8.4], "r²SCAN+rVV10": [0.4, 0.54, 6.9, 7.9, 8.6], "optB88-vdW": [0.4, 0.56, 6.6, 7.7, 8.4], "RPBE": [0.45, 0.85, 3.5, 5.1, 6.2], "bonds_at_the_saddle": "Ru–Cl 2.81 Å, Al–Cl 2.48 Å", "log10_prefactor": 12.6}, {"step": "RuCl4* → RuCl4(g)", "rev-vdW-DF2": [5.91, 5.91, -43.6, -32.8, -25.3], "r²SCAN+rVV10": [6.32, 6.32, -48.0, -36.4, -28.3], "optB88-vdW": [5.86, 5.86, -43.0, -32.4, -24.9], "RPBE": [4.04, 4.04, -23.7, -16.4, -11.3], "log10_prefactor": 19.1}], "Al(CH3)3*": [{"step": "Al(CH3)3* → Al(CH3)2* + CH3*", "values": "as above"}, {"step": "Al(CH3)3* → Al(CH3)3(g)", "rev-vdW-DF2": [1.85, 1.85, -0.7, 2.6, 4.9], "r²SCAN+rVV10": [2.16, 2.16, -4.0, -0.2, 2.5], "optB88-vdW": [1.77, 1.77, 0.2, 3.3, 5.5], "RPBE": [0.73, 0.73, 11.3, 12.5, 13.1], "log10_prefactor": 18.9}], "CH3*": [{"step": "CH3* → CH2* + H*", "values": "as above"}, {"step": "CH3* → CH3(g)", "rev-vdW-DF2": [2.2, 2.2, -6.2, -2.2, 0.5], "r²SCAN+rVV10": [2.17, 2.17, -5.8, -1.9, 0.8], "optB88-vdW": [2.08, 2.08, -4.8, -1.1, 1.5], "RPBE": [1.58, 1.58, 0.4, 3.2, 5.2], "log10_prefactor": 17.1}]}, "the_precursor_alone": {"about": "One dose and purge of the precursor on the clean face at 400 °C, in rev-vdW-DF2's simulation.", "gases_given_off_less_taken_up_per_nm2": {"Cl2(g)": 24, "RuCl4(g)": -20, "AlCl3(g)": 7.5, "RuCl3(g)": 0.031}, "left_on_each_nm2": {"Cl*": 8.1}, "doubt": "For its gases to leave at 400 °C, the model's crowding has to weaken their binding: Cl2's by at least 2.3 eV. On a real face they may stay, or react in another way.", "one_of_its_routes": "RuCl4(g) → Ru(s) + 2 Cl2(g)", "steps": [{"step": "RuCl4(g) → RuCl4*", "values": "as above"}, {"step": "RuCl4* → RuCl3* + Cl*", "values": "as above"}, {"step": "RuCl3* → RuCl2* + Cl*", "values": "as above"}, {"step": "RuCl2* → RuCl* + Cl*", "values": "as above"}, {"step": "RuCl* → Ru* + Cl*", "values": "as above"}, {"step": "2 Cl* → Cl2(g)", "times": "2", "note": "No minimum was found for Cl2*, whose pieces stand for it.", "rev-vdW-DF2": [4.57, 4.57, -32.3, -24.0, -18.1], "r²SCAN+rVV10": [5.01, 5.01, -37.1, -27.9, -21.5], "optB88-vdW": [4.54, 4.54, -32.1, -23.8, -18.0], "RPBE": [3.67, 3.67, -22.8, -16.1, -11.4], "log10_prefactor": 16.2}, {"step": "Ru* → Ru(s)", "values": "as above"}]}, "by_thermodynamics": {"about": "Each reactant's most favourable overall reaction by itself or with the film, whatever its rate, among the calculated solids and this network's gases, by rev-vdW-DF2's free energy at 300 °C.", "RuCl4": {"reaction": "4/3 RuAl(s) + RuCl4(g) → 4/3 AlCl3(s) + 7/3 Ru(s)", "electronic energy, and free energy at 200, 300 and 400 °C with each gas at 1 bar, in eV": {"rev-vdW-DF2": [-5.93, -4.76, -4.53, -4.3], "r²SCAN+rVV10": [-6.05, -4.88, -4.65, -4.42], "optB88-vdW": [-6.16, -4.99, -4.76, -4.54], "RPBE": [-4.02, -2.85, -2.62, -2.4]}, "agreement": "The functionals agree on the sign at 300 °C, where they differ by up to 2.14 eV, or 52% of its mean size."}, "Al(CH3)3": {"reaction": "2 RuAl(s) + Al(CH3)3(g) → Ru2Al3(s) + 3/4 C(s) + 9/4 CH4(g)", "electronic energy, and free energy at 200, 300 and 400 °C with each gas at 1 bar, in eV": {"rev-vdW-DF2": [-2.11, -2.4, -2.47, -2.52], "r²SCAN+rVV10": [-2.29, -2.58, -2.64, -2.7], "optB88-vdW": [-1.95, -2.24, -2.3, -2.36], "RPBE": [-1.98, -2.27, -2.34, -2.4]}, "agreement": "The functionals agree on the sign at 300 °C, where they differ by up to 0.34 eV, or 14% of its mean size."}}, "decomposition_in_the_gas": {"method": "Single points in Gaussian bases in our DFT code, on PBE0-D3(BJ) structures, for the single steps that a search with the learned potential OrbMol-v2 found likeliest. Saddles have transition-state theory's rates, and bonds that break without one a ceiling, from rejoining at every collision. The rates are for 10 Pa of the vapour in 100 Pa of N2, and are forward ones alone, so less is lost where the products rejoin. Surfaces, chains and routes of several steps aren't counted, and can be far faster. Against 5 measured rates of silanes' and aluminium alkyls' eliminations at high pressure, the rates were off by a mean factor of 18.1 in ωB97M-V, 19.8 in PBE0-D3(BJ) and 86.0 in r²SCAN-D4. As free-energy barriers, in ωB97M-V, 8 differences between them of over 0.2 eV (0.68 on average) were 29% off, and 100% had the right sign. So ωB97M-V missed our pass mark (tenfold, with differences under 50% off and 85% right in sign). No transition metal's rate was checked, nor the slowing at low pressure. These rates aren't in the simulation.", "RuCl4": {"fastest_at_400_°C": "RuCl4 → RuCl3 + Cl", "doubts": ["Some of these results are doubtful; see the notes after them."], "log10 of a ceiling on the calculated channels' forward rate per second at 200, 300 and 400 °C": {"ωB97M-V": [-10.2, -6.2, -3.5], "PBE0-D3(BJ)": [-10.6, -6.5, -3.8], "r²SCAN-D4": [-12.3, -7.9, -4.9], "ωB97M(2)": [-12.5, -8.1, -5.0], "CCSD(T)": [-9.8, -5.9, -3.2]}, "notes_on_the_results": {"doubts": ["The fastest channel, RuCl4 → RuCl3 + Cl, needs a change of spin, so its real rate may be lower by many powers of ten."]}}, "Al(CH3)3": {"fastest_at_400_°C": "Al(CH3)3 → Al(CH3)2 + CH3", "log10 of a ceiling on the calculated channels' forward rate per second at 200, 300 and 400 °C": {"ωB97M-V": [-21.6, -14.8, -9.9], "PBE0-D3(BJ)": [-18.9, -12.6, -8.1], "r²SCAN-D4": [-17.6, -11.4, -7.1], "ωB97M(2)": [-21.1, -14.3, -9.6], "CCSD(T)": [-20.3, -13.7, -9.0]}}}}, "simulated_growth": {"about": "Simulated every 25 °C. Growth is the metal's atoms a nm² in the last cycle, and counts from 0.15. It's unlimited, as in chemical vapour deposition, if it's over 30 or if a dose of the precursor by itself still deposits over a quarter as much after 200 to 1,900 s of it, on the shared steps, which lack any traps or routes that this cycle's add. That deposit may then still be changing, by tenfold or more. What one reactant deposits otherwise is named at about that share, and etching is a net loss of the metal. Such rates assume an endless supply of gas. Self-limited growth needn't be saturated, since the cycle may clear the residues that stop a reactant by itself. A window is where growth is self-limited, the metal's share of the deposit is within 9 at.% of the film's, the precursor doesn't go on depositing with its residues, and no foreign solid is named. One is named only if it's favoured at the end of every dose (in unlimited growth, of the precursor's), among the elements and the incomplete set of compounds, nearly all binary, that were calculated. The face also has to hold over one atom a nm² of each of its foreign elements, even if only in whole ligands, so a solid may be favoured within a window too. Of several, the one that gains most for each of its atoms is named, though another may be more stable. Where the cycles swing, and no solid passes that test in all of them, one that passes it in over half of them is named. All four functionals put every checked deposition from a halide, a carbonyl or RuO4 too far uphill, by about half of its enthalpy's mean size, so a lack of growth, or etching, may be false even where they agree.", "doubt": "Any metal from the precursor by itself grows at this compound face's rates, though it would soon cover the face, so such growth may be false. RuCl3 (which is assumed to be as volatile as RuI3) leaves as fast as its vapour pressure in the model allows at 400 to 625 °C in rev-vdW-DF2; 350 to 600 °C in r²SCAN+rVV10; 425 to 650 °C in optB88-vdW. That rate is an upper bound, and the pressure can be several powers of ten off, so any etching, onset or end of growth there is unsure. Each functional takes free RuCl4 at its own lowest spin, with 0 unpaired electrons in rev-vdW-DF2, but 4 in r²SCAN+rVV10. On the face they all began from rev-vdW-DF2's spin, so one that favours another may bind it too weakly, by up to several tenths of an eV. In rev-vdW-DF2 at 200 °C more of the metal goes into Ru2Al3 than into RuAl. It counts as the film because the whole deposit is within 9 at.% of its composition. At 75 °C in r²SCAN+rVV10 the cycles don't settle, but swing, and their mean is given. Such swings need the model's uniform layer, and may not be real. In rev-vdW-DF2 at 150 to 400 °C a dose converts or removes nearly all of the main solid in the one layer within reach, so with a deeper reach it might go on. Whether rev-vdW-DF2 has a window rests on which adsorbates are assumed to crowd each other.", "rev-vdW-DF2": {"outcomes": {"50 °C": "no growth of RuAl, with solid C favoured", "75 to 125 °C": "self-limited growth, off the film's composition, with solid C favoured", "150 °C": "self-limited growth, off the film's composition, with solid C favoured; a dose converts or removes nearly all of the main solid within reach, so the amounts may depend on that assumed depth", "175 to 200 °C": "self-limited growth; a dose converts or removes nearly all of the main solid within reach, so the amounts may depend on that assumed depth", "225 to 300 °C": "self-limited growth, off the film's composition; a dose converts or removes nearly all of the main solid within reach, so the amounts may depend on that assumed depth", "325 to 350 °C": "the cycles deposit an excess of the co-reactant's metal, off the film's composition; a dose converts or removes nearly all of the main solid within reach, so the amounts may depend on that assumed depth", "375 °C": "the cycles deposit an excess of the co-reactant's metal, off the film's composition; a dose converts or removes nearly all of the main solid within reach, so the amounts may depend on that assumed depth; the co-reactant by itself, from the clean face, goes on depositing its own metal", "400 to 425 °C": "unlimited growth, off the film's composition, with solid C favoured; a dose converts or removes nearly all of the main solid within reach, so the amounts may depend on that assumed depth; the co-reactant by itself, from the clean face, goes on depositing its own metal", "450 to 650 °C": "unlimited growth, off the film's composition, with solid C favoured; the co-reactant by itself, from the clean face, goes on depositing its own metal"}, "°C": [100, 150, 200, 250, 300, 350, 400], "Ru in a cycle": [4.1, 7.6, 20, 24, 27, 28, 35], "Al in a cycle": [0.58, 2.7, 28, 48, 57, 70, 130], "Ru from the precursor alone": [0, 0, 0.011, 0.28, 1.5, 2.7, 12], "atoms from Al(CH3)3 alone, in one dose after a long exposure of the clean face": [0.011, 0, 0.028, 0.054, 0.56, 4.3, 24], "where_the_layer_swings_from_cycle_to_cycle_so_that_the_last_ones'_mean_is_given": "600 °C", "at_50_°C_where_the_cycles_give_no_growth": {"left_on_each_nm2": {"H*": 7.7, "Al(CH3)*": 7.0, "RuCl4*": 4.0, "AlCl*": 0.44}, "most_limiting_step": "The face is still slowly filling with Cl, of which the doses remove less than they bring."}}, "r²SCAN+rVV10": {"outcomes": {"50 °C": "no growth of RuAl, with solid C favoured", "75 to 100 °C": "self-limited growth, off the film's composition, with solid C favoured", "125 °C": "self-limited growth, with solid C favoured", "150 to 175 °C": "self-limited growth, off the film's composition, with solid C favoured", "200 °C": "self-limited growth, off the film's composition, with solid C favoured; a dose converts or removes nearly all of the main solid within reach, so the amounts may depend on that assumed depth", "225 °C": "self-limited growth; a dose converts or removes nearly all of the main solid within reach, so the amounts may depend on that assumed depth", "250 °C": "self-limited growth, off the film's composition; a dose converts or removes nearly all of the main solid within reach, so the amounts may depend on that assumed depth", "275 to 325 °C": "self-limited growth, off the film's composition, with solid C favoured; a dose converts or removes nearly all of the main solid within reach, so the amounts may depend on that assumed depth", "350 to 375 °C": "the cycles deposit an excess of the co-reactant's metal, off the film's composition, with solid C favoured; a dose converts or removes nearly all of the main solid within reach, so the amounts may depend on that assumed depth", "400 to 650 °C": "the cycles deposit an excess of the co-reactant's metal, off the film's composition, with solid C favoured; a dose converts or removes nearly all of the main solid within reach, so the amounts may depend on that assumed depth; the co-reactant by itself, from the clean face, goes on depositing its own metal"}, "°C": [100, 150, 200, 250, 300, 350, 400], "Ru in a cycle": [3.6, 5.3, 9.5, 21, 25, 25, 27], "Al in a cycle": [2.5, 1.7, 6.4, 36, 51, 56, 77], "Ru from the precursor alone": [0, 0, 0, 0.013, 0.14, 0.82, 1.1], "atoms from Al(CH3)3 alone, in one dose after a long exposure of the clean face": [0, 0.017, 0, 0.021, 0.14, 1.2, 7.7], "where_the_layer_swings_from_cycle_to_cycle_so_that_the_last_ones'_mean_is_given": "75 °C", "at_50_°C_where_the_cycles_give_no_growth": {"left_on_each_nm2": {"H*": 7.9, "RuCl4*": 3.9, "Al(CH3)3*": 1.5, "AlCl3*": 1.4}, "most_limiting_step": "RuCl4* → RuCl4(g), in the dose and purge of Al(CH3)3. Its barrier on the bare face is 6.32 eV. Made ten times faster both ways, it raises the growth a few cycles later from 0.028 to 0.062, the most of 3 tried that pile up no residue. Over the last 20 of 200 more cycles the mean growth is 0.059 with that haste, and 0.025 without."}}, "optB88-vdW": {"outcomes": {"50 °C": "no growth of RuAl, with solid C favoured", "75 to 125 °C": "self-limited growth, off the film's composition, with solid C favoured", "150 °C": "self-limited growth, off the film's composition, with solid C favoured; a dose converts or removes nearly all of the main solid within reach, so the amounts may depend on that assumed depth", "175 to 200 °C": "self-limited growth; a dose converts or removes nearly all of the main solid within reach, so the amounts may depend on that assumed depth", "225 to 325 °C": "self-limited growth, off the film's composition, with solid C favoured; a dose converts or removes nearly all of the main solid within reach, so the amounts may depend on that assumed depth", "350 to 375 °C": "the cycles deposit an excess of the co-reactant's metal, off the film's composition, with solid C favoured; a dose converts or removes nearly all of the main solid within reach, so the amounts may depend on that assumed depth", "400 °C": "unlimited growth, off the film's composition, with solid C favoured; a dose converts or removes nearly all of the main solid within reach, so the amounts may depend on that assumed depth", "425 °C": "unlimited growth, off the film's composition, with solid C favoured; a dose converts or removes nearly all of the main solid within reach, so the amounts may depend on that assumed depth; the co-reactant by itself, from the clean face, goes on depositing its own metal", "450 to 650 °C": "unlimited growth, off the film's composition, with solid C favoured; the co-reactant by itself, from the clean face, goes on depositing its own metal"}, "°C": [100, 150, 200, 250, 300, 350, 400], "Ru in a cycle": [4.1, 8.1, 20, 20, 24, 26, 28], "Al in a cycle": [0.48, 3.5, 26, 41, 49, 57, 83], "Ru from the precursor alone": [0, 0, 0.008, 0.19, 1.3, 2.2, 8.2], "atoms from Al(CH3)3 alone, in one dose after a long exposure of the clean face": [0.0085, 0, 0.0074, 0.017, 0.11, 0.88, 5.4], "at_50_°C_where_the_cycles_give_no_growth": {"left_on_each_nm2": {"RuCl4*": 3.9, "AlCl3*": 2.6, "H*": 1.4, "Al(CH3)3*": 0.41}, "most_limiting_step": "RuCl4* → RuCl4(g), in the dose and purge of Al(CH3)3. Its barrier on the bare face is 5.86 eV. Made ten times faster both ways, it raises the growth a few cycles later from 0.019 to 0.055, the most of 16 tried that pile up no residue. Over the last 20 of 200 more cycles the mean growth is 0.087 with that haste, and 0.029 without."}}, "RPBE": {"outcomes": {"50 to 250 °C": "self-limited growth, off the film's composition, with solid C favoured", "275 °C": "self-limited growth, off the film's composition, with solid C favoured; a dose converts or removes nearly all of the main solid within reach, so the amounts may depend on that assumed depth", "300 to 325 °C": "self-limited growth, with solid C favoured; a dose converts or removes nearly all of the main solid within reach, so the amounts may depend on that assumed depth", "350 to 450 °C": "self-limited growth, off the film's composition, with solid C favoured; a dose converts or removes nearly all of the main solid within reach, so the amounts may depend on that assumed depth", "475 °C": "the cycles deposit an excess of the co-reactant's metal, off the film's composition, with solid C favoured; a dose converts or removes nearly all of the main solid within reach, so the amounts may depend on that assumed depth", "500 to 525 °C": "unlimited growth, off the film's composition, with solid C favoured; a dose converts or removes nearly all of the main solid within reach, so the amounts may depend on that assumed depth", "550 to 650 °C": "unlimited growth, off the film's composition, with solid C favoured"}, "°C": [100, 150, 200, 250, 300, 350, 400], "Ru in a cycle": [2.5, 3.4, 4.1, 5.3, 9.1, 17, 20], "Al in a cycle": [0, 0, 0.058, 0.77, 9.2, 31, 41], "Ru from the precursor alone": [0, 0, 0, 0, 0, 0, 0.078], "atoms from Al(CH3)3 alone, in one dose after a long exposure of the clean face": [0, 0, 0, 0, 0.025, 0.08, 0.46]}, "rev-vdW-DF2, if every adsorbate crowds every other": {"50 °C": "no growth of RuAl, with solid AlCl3 favoured", "75 to 200 °C": "no growth of RuAl", "225 to 400 °C": "unlimited growth, off the film's composition", "425 to 650 °C": "unlimited growth, off the film's composition, with solid C favoured"}, "rev-vdW-DF2, if a metal atom can join or leave the film with one halogen, as at a kink": {"50 to 125 °C": "self-limited growth, off the film's composition, with solid C favoured", "150 °C": "self-limited growth, off the film's composition, with solid C favoured; a dose converts or removes nearly all of the main solid within reach, so the amounts may depend on that assumed depth", "175 to 200 °C": "self-limited growth; a dose converts or removes nearly all of the main solid within reach, so the amounts may depend on that assumed depth", "225 to 300 °C": "self-limited growth, off the film's composition; a dose converts or removes nearly all of the main solid within reach, so the amounts may depend on that assumed depth", "325 to 350 °C": "the cycles deposit an excess of the co-reactant's metal, off the film's composition; a dose converts or removes nearly all of the main solid within reach, so the amounts may depend on that assumed depth", "375 °C": "unlimited growth, off the film's composition; a dose converts or removes nearly all of the main solid within reach, so the amounts may depend on that assumed depth; the co-reactant by itself, from the clean face, goes on depositing its own metal", "400 to 425 °C": "unlimited growth, off the film's composition, with solid C favoured; a dose converts or removes nearly all of the main solid within reach, so the amounts may depend on that assumed depth; the co-reactant by itself, from the clean face, goes on depositing its own metal", "450 to 650 °C": "unlimited growth, off the film's composition, with solid C favoured; the co-reactant by itself, from the clean face, goes on depositing its own metal"}}, "one_simulated_cycle": {"about": "Cycle 100 of rev-vdW-DF2's simulation at 200 °C, on each nm². Only the largest amounts are given.", "doses": [{"dose": "RuCl4", "gases_given_off_less_taken_up": {"AlCl3(g)": 21, "RuCl4(g)": -18, "C2H2(g)": 9.7, "H2(g)": 2.4, "CH4(g)": 2.1, "[RuCl4]2(g)": -0.86, "CH3(g)": 0.35}, "left_after_its_purge": {"Cl*": 7.9, "AlCl3*": 3.1, "H*": 0.066}, "change_in_solids": {"Ru(s)": 27, "Ru2Al3(s)": -2.3, "RuAl(s)": -1.6, "RuAl2(s)": -0.05}}, {"dose": "Al(CH3)3", "gases_given_off_less_taken_up": {"H2(g)": 140, "Al(CH3)3(g)": -60, "C2H2(g)": 55, "C2H4(g)": 13, "Al(CH3)2Cl(g)": 6.6, "CH4(g)": 6.0, "Al(CH3)Cl2(g)": 3.7}, "left_after_its_purge": {"Al*": 7.9, "Al(CH3)*": 7.5, "C2H2*": 4.6, "CHC*": 1.9, "C2*": 0.73, "AlCl*": 0.37}, "change_in_solids": {"Ru(s)": -27, "Ru2Al3(s)": 9.8, "RuAl(s)": 6.8, "RuAl2(s)": 0.21}}]}, "simulated_window_up_to_400_°C": {"rev-vdW-DF2": "175 to 200 °C", "r²SCAN+rVV10": "225 °C", "optB88-vdW": "175 to 200 °C", "RPBE": "none", "agreement": "The functionals disagree on whether there is one.", "rev-vdW-DF2, if every adsorbate crowds every other": "none", "rev-vdW-DF2, if the steps whose tops weren't found have no barrier": "175 to 200 °C", "rev-vdW-DF2, if a metal atom can join or leave the film with one halogen, as at a kink": "175 to 200 °C", "solids_within_a_cycle": "At 200 °C rev-vdW-DF2 favours solid C after Al(CH3)3, by 1.47 eV an atom. The model keeps such atoms on top, for another dose to remove, so a real film may be less pure, or that solid.", "self-limited growth, without the window's other conditions": {"rev-vdW-DF2": "75 to 300 °C", "r²SCAN+rVV10": "75 to 325 °C", "optB88-vdW": "75 to 325 °C", "RPBE": "50 to 400 °C"}}}